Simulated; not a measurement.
{"material": "amorphous Y₀.₇Hf₀.₃O₁N₀.₄₃ on 4H-SiC", "family": "amorphous insulators on GaN and silicon carbide", "design": {"channel": "4H-SiC", "host": "Y", "guest": "Hf", "share": 0.3, "nitrogen": 0.3}, "what": "one periodic stack of amorphous Y₀.₇Hf₀.₃O₁N₀.₄₃ and 4H-SiC(0001), with two interfaces", "formula": "Hf12Y28C120H24N20O48Si120", "method": "Quenched from the melt with the learned potential PET-MAD, and partly relaxed in r²SCAN with the channel's inner planes held. The barriers use this stack's line-up, HSE06 edges for the channel, and dielectric-dependent PBE0 edges for the vibrating glass. The channel is two mirrored halves, whose backs are capped with hydrogen and face each other across a gap.", "check_against_measurements": {"summary": "Barriers for holes were compared with 18 photoemission values from three groups, mostly of simple oxides on GaN. A change of insulator within one group's values was 0.63 eV off, against 1.03 eV for predicting no change, but among the metal oxides alone it was hardly better than predicting no change. Barriers for electrons failed the same check (1.6 eV off, no better than no change), and oxynitrides, the interface's own dipole and the other properties are unchecked.", "properties": {"barrier for holes": {"bar": "missed, with an error in a change of 0.63 eV, where 0.5 was allowed and predicting no change gives 1.03", "least_change_taken_as_resolved": "0.65 eV"}}, "failed": {"barrier for electrons": "an error in a change of 1.63 eV, against a bar of 0.50 and 1.60 for predicting no change"}}, "known_limit": "Against 12 measured cases on GaN and SiC, ten of this method's conduction edges were within about 0.8 eV, as often high as low. MgO's was about 3 eV too low, and that of an oxide of Al and Ti 1.5 eV too high. So a change in the barrier for electrons between insulators was no better than predicting none.", "caveats": ["By our own rule, a cell is partly crystallised if its cations' strongest Bragg peak is over half a perfect crystal's. Glassy ones have 0.15 to 0.4 of it, and some lie between.", "The hybrid's gaps of these glasses can miss those of real films by about 2 eV either way. Silica's is 9.9 eV against a measured 8.9 (Afanas'ev and Stesmans, 2000), and MgO's barriers on GaN are 2.3 eV for holes and 0.1 for electrons, against a measured 1.2 and 2.8 (Supardan and colleagues, 2019)."], "quench_ps": 13.8, "partly_crystallised": false, "strongest_bragg_peak_of_the_cations": 0.361, "barriers_ev": {"electrons": -0.741, "holes": 1.546}, "r2scan_gap_at_one_k_point_ev": 1.081, "largest_force_left_ev_angstrom": 0.812, "structure_from_learned_potential": {"lattice_angstrom": [[9.228, 5.328, 0.0], [-9.228, 5.328, 0.0], [0.0, 0.0, 48.039]], "sites_fractional": [["Si", 0.0013, 0.4947, 0.5688], ["Si", 0.1665, 0.8375, 0.5709], ["Si", 0.9929, 0.9977, 0.5742], ["Si", 0.171, 0.3347, 0.5694], ["Si", 0.3328, 0.6683, 0.5703], ["Si", 0.3387, 0.1701, 0.5699], ["Si", 0.5065, 0.5083, 0.5729], ["Si", 0.6645, 0.8376, 0.5698], ["Si", 0.4959, 0.9999, 0.5715], ["Si", 0.6727, 0.3367, 0.5715], ["Si", 0.8421, 0.6666, 0.5694], ["Si", 0.8301, 0.1649, 0.5693], ["C", 0.1657, 0.6681, 0.5577], ["C", 0.3334, 0.0012, 0.5571], ["C", 0.166, 0.1641, 0.5586], ["C", 0.3376, 0.5032, 0.5576], ["C", 0.4979, 0.835, 0.5572], ["C", 0.5056, 0.3395, 0.5584], ["C", 0.6726, 0.6714, 0.5584], ["C", 0.8325, 0.0005, 0.5573], ["C", 0.6639, 0.167, 0.5578], ["C", 0.8359, 0.4986, 0.5566], ["C", 0.0014, 0.8373, 0.5576], ["C", 0.001, 0.3293, 0.5564], ["Si", 0.1665, 0.6672, 0.5182], ["Si", 0.3333, 0.0, 0.5181], ["Si", 0.1658, 0.1653, 0.5187], ["Si", 0.3345, 0.5006, 0.5183], ["Si", 0.4995, 0.8338, 0.518], ["Si", 0.5012, 0.3349, 0.5187], ["Si", 0.6675, 0.6673, 0.5185], ["Si", 0.8337, 0.9999, 0.5182], ["Si", 0.6655, 0.1666, 0.5183], ["Si", 0.8333, 0.4995, 0.5177], ["Si", 0.0004, 0.8348, 0.5184], ["Si", 0.0001, 0.3323, 0.5176], ["C", 0.1667, 0.5, 0.5051], ["C", 0.3333, 0.8333, 0.5051], ["C", 0.1667, 1.0, 0.5051], ["C", 0.3333, 0.3333, 0.5051], ["C", 0.5, 0.6667, 0.5051], ["C", 0.5, 0.1667, 0.5051], ["C", 0.6667, 0.5, 0.5051], ["C", 0.8333, 0.8333, 0.5051], ["C", 0.6667, 1.0, 0.5051], ["C", 0.8333, 0.3333, 0.5051], ["C", 0.0, 0.6667, 0.5051], ["C", 0.0, 0.1667, 0.5051], ["Si", 0.1667, 0.5, 0.4656], ["Si", 0.3333, 0.8333, 0.4656], ["Si", 0.1667, 1.0, 0.4656], ["Si", 0.3333, 0.3333, 0.4656], ["Si", 0.5, 0.6667, 0.4656], ["Si", 0.5, 0.1667, 0.4656], ["Si", 0.6667, 0.5, 0.4656], ["Si", 0.8333, 0.8333, 0.4656], ["Si", 0.6667, 1.0, 0.4656], ["Si", 0.8333, 0.3333, 0.4656], ["Si", 0.0, 0.6667, 0.4656], ["Si", 0.0, 0.1667, 0.4656], ["C", 0.1667, 0.6667, 0.4525], ["C", 0.3333, 0.0, 0.4525], ["C", 0.1667, 0.1667, 0.4525], ["C", 0.3333, 0.5, 0.4525], ["C", 0.5, 0.8333, 0.4525], ["C", 0.5, 0.3333, 0.4525], ["C", 0.6667, 0.6667, 0.4525], ["C", 0.8333, 0.0, 0.4525], ["C", 0.6667, 0.1667, 0.4525], ["C", 0.8333, 0.5, 0.4525], ["C", 0.0, 0.8333, 0.4525], ["C", 0.0, 0.3333, 0.4525], ["Si", 0.1667, 0.6667, 0.4132], ["Si", 0.3333, 0.0, 0.4132], ["Si", 0.1667, 0.1667, 0.4132], ["Si", 0.3333, 0.5, 0.4132], ["Si", 0.5, 0.8333, 0.4132], ["Si", 0.5, 0.3333, 0.4132], ["Si", 0.6667, 0.6667, 0.4132], ["Si", 0.8333, 0.0, 0.4132], ["Si", 0.6667, 0.1667, 0.4132], ["Si", 0.8333, 0.5, 0.4132], ["Si", 0.0, 0.8333, 0.4132], ["Si", 0.0, 0.3333, 0.4132], ["C", 1.0, 0.5, 0.4002], ["C", 0.1667, 0.8333, 0.4002], ["C", 0.0, 0.0, 0.4002], ["C", 0.1667, 0.3333, 0.4002], ["C", 0.3333, 0.6667, 0.4002], ["C", 0.3333, 0.1667, 0.4002], ["C", 0.5, 0.5, 0.4002], ["C", 0.6667, 0.8333, 0.4002], ["C", 0.5, 1.0, 0.4002], ["C", 0.6667, 0.3333, 0.4002], ["C", 0.8333, 0.6667, 0.4002], ["C", 0.8333, 0.1667, 0.4002], ["Si", 1.0, 0.5, 0.3608], ["Si", 0.1667, 0.8333, 0.3608], ["Si", 0.0, 0.0, 0.3608], ["Si", 0.1667, 0.3333, 0.3608], ["Si", 0.3333, 0.6667, 0.3608], ["Si", 0.3333, 0.1667, 0.3608], ["Si", 0.5, 0.5, 0.3608], ["Si", 0.6667, 0.8333, 0.3608], ["Si", 0.5, 1.0, 0.3608], ["Si", 0.6667, 0.3333, 0.3608], ["Si", 0.8333, 0.6667, 0.3608], ["Si", 0.8333, 0.1667, 0.3608], ["C", 0.1667, 0.6667, 0.3477], ["C", 0.3333, 0.0, 0.3477], ["C", 0.1667, 0.1667, 0.3477], ["C", 0.3333, 0.5, 0.3477], ["C", 0.5, 0.8333, 0.3477], ["C", 0.5, 0.3333, 0.3477], ["C", 0.6667, 0.6667, 0.3477], ["C", 0.8333, 0.0, 0.3477], ["C", 0.6667, 0.1667, 0.3477], ["C", 0.8333, 0.5, 0.3477], ["C", 0.0, 0.8333, 0.3477], ["C", 0.0, 0.3333, 0.3477], ["H", 0.1667, 0.6667, 0.3254], ["H", 0.3333, 0.0, 0.3254], ["H", 0.1667, 0.1667, 0.3254], ["H", 0.3333, 0.5, 0.3254], ["H", 0.5, 0.8333, 0.3254], ["H", 0.5, 0.3333, 0.3254], ["H", 0.6667, 0.6667, 0.3254], ["H", 0.8333, 0.0, 0.3254], ["H", 0.6667, 0.1667, 0.3254], ["H", 0.8333, 0.5, 0.3254], ["H", 0.0, 0.8333, 0.3254], ["H", 0.0, 0.3333, 0.3254], ["Si", 0.9994, 0.5011, 0.9976], ["Si", 0.159, 0.8327, 0.9984], ["Si", 0.9959, 0.0034, 0.0006], ["Si", 0.1646, 0.3361, 0.9988], ["Si", 0.332, 0.6692, 0.9981], ["Si", 0.3367, 0.1708, 0.9993], ["Si", 0.499, 0.5046, 0.0003], ["Si", 0.6633, 0.8328, 0.9974], ["Si", 0.491, 0.9967, 0.9999], ["Si", 0.6634, 0.3345, 0.0072], ["Si", 0.8252, 0.666, 0.9997], ["Si", 0.8312, 0.1663, 0.9989], ["C", 0.1635, 0.6681, 0.0119], ["C", 0.327, 0.999, 0.0128], ["C", 0.1669, 0.1692, 0.0126], ["C", 0.3309, 0.5018, 0.0128], ["C", 0.498, 0.8343, 0.0126], ["C", 0.4992, 0.3376, 0.0144], ["C", 0.6635, 0.6685, 0.0135], ["C", 0.8286, 0.0009, 0.0131], ["C", 0.6628, 0.1656, 0.0123], ["C", 0.8326, 0.5011, 0.0125], ["C", 0.9946, 0.8333, 0.0125], ["C", 0.9964, 0.3339, 0.0122], ["Si", 0.1666, 0.6671, 0.0515], ["Si", 0.3311, 0.9986, 0.052], ["Si", 0.1666, 0.1671, 0.052], ["Si", 0.3328, 0.5008, 0.0519], ["Si", 0.4993, 0.8328, 0.0517], ["Si", 0.4993, 0.3342, 0.0535], ["Si", 0.6661, 0.6678, 0.0522], ["Si", 0.8324, 1.0, 0.0521], ["Si", 0.6663, 0.1656, 0.0528], ["Si", 0.8342, 0.501, 0.0528], ["Si", 0.9993, 0.8336, 0.052], ["Si", 0.0001, 0.3335, 0.0517], ["C", 0.1667, 0.5, 0.0654], ["C", 0.3333, 0.8333, 0.0654], ["C", 0.1667, 1.0, 0.0654], ["C", 0.3333, 0.3333, 0.0654], ["C", 0.5, 0.6667, 0.0654], ["C", 0.5, 0.1667, 0.0654], ["C", 0.6667, 0.5, 0.0654], ["C", 0.8333, 0.8333, 0.0654], ["C", 0.6667, 1.0, 0.0654], ["C", 0.8333, 0.3333, 0.0654], ["C", 0.0, 0.6667, 0.0654], ["C", 0.0, 0.1667, 0.0654], ["Si", 0.1667, 0.5, 0.1048], ["Si", 0.3333, 0.8333, 0.1048], ["Si", 0.1667, 1.0, 0.1048], ["Si", 0.3333, 0.3333, 0.1048], ["Si", 0.5, 0.6667, 0.1048], ["Si", 0.5, 0.1667, 0.1048], ["Si", 0.6667, 0.5, 0.1048], ["Si", 0.8333, 0.8333, 0.1048], ["Si", 0.6667, 1.0, 0.1048], ["Si", 0.8333, 0.3333, 0.1048], ["Si", 0.0, 0.6667, 0.1048], ["Si", 0.0, 0.1667, 0.1048], ["C", 0.1667, 0.6667, 0.118], ["C", 0.3333, 0.0, 0.118], ["C", 0.1667, 0.1667, 0.118], ["C", 0.3333, 0.5, 0.118], ["C", 0.5, 0.8333, 0.118], ["C", 0.5, 0.3333, 0.118], ["C", 0.6667, 0.6667, 0.118], ["C", 0.8333, 0.0, 0.118], ["C", 0.6667, 0.1667, 0.118], ["C", 0.8333, 0.5, 0.118], ["C", 0.0, 0.8333, 0.118], ["C", 0.0, 0.3333, 0.118], ["Si", 0.1667, 0.6667, 0.1572], ["Si", 0.3333, 0.0, 0.1572], ["Si", 0.1667, 0.1667, 0.1572], ["Si", 0.3333, 0.5, 0.1572], ["Si", 0.5, 0.8333, 0.1572], ["Si", 0.5, 0.3333, 0.1572], ["Si", 0.6667, 0.6667, 0.1572], ["Si", 0.8333, 0.0, 0.1572], ["Si", 0.6667, 0.1667, 0.1572], ["Si", 0.8333, 0.5, 0.1572], ["Si", 0.0, 0.8333, 0.1572], ["Si", 0.0, 0.3333, 0.1572], ["C", 1.0, 0.5, 0.1702], ["C", 0.1667, 0.8333, 0.1702], ["C", 0.0, 0.0, 0.1702], ["C", 0.1667, 0.3333, 0.1702], ["C", 0.3333, 0.6667, 0.1702], ["C", 0.3333, 0.1667, 0.1702], ["C", 0.5, 0.5, 0.1702], ["C", 0.6667, 0.8333, 0.1702], ["C", 0.5, 1.0, 0.1702], ["C", 0.6667, 0.3333, 0.1702], ["C", 0.8333, 0.6667, 0.1702], ["C", 0.8333, 0.1667, 0.1702], ["Si", 1.0, 0.5, 0.2097], ["Si", 0.1667, 0.8333, 0.2097], ["Si", 0.0, 0.0, 0.2097], ["Si", 0.1667, 0.3333, 0.2097], ["Si", 0.3333, 0.6667, 0.2097], ["Si", 0.3333, 0.1667, 0.2097], ["Si", 0.5, 0.5, 0.2097], ["Si", 0.6667, 0.8333, 0.2097], ["Si", 0.5, 1.0, 0.2097], ["Si", 0.6667, 0.3333, 0.2097], ["Si", 0.8333, 0.6667, 0.2097], ["Si", 0.8333, 0.1667, 0.2097], ["C", 0.1667, 0.6667, 0.2228], ["C", 0.3333, 0.0, 0.2228], ["C", 0.1667, 0.1667, 0.2228], ["C", 0.3333, 0.5, 0.2228], ["C", 0.5, 0.8333, 0.2228], ["C", 0.5, 0.3333, 0.2228], ["C", 0.6667, 0.6667, 0.2228], ["C", 0.8333, 0.0, 0.2228], ["C", 0.6667, 0.1667, 0.2228], ["C", 0.8333, 0.5, 0.2228], ["C", 0.0, 0.8333, 0.2228], ["C", 0.0, 0.3333, 0.2228], ["H", 0.1667, 0.6667, 0.2451], ["H", 0.3333, 0.0, 0.2451], ["H", 0.1667, 0.1667, 0.2451], ["H", 0.3333, 0.5, 0.2451], ["H", 0.5, 0.8333, 0.2451], ["H", 0.5, 0.3333, 0.2451], ["H", 0.6667, 0.6667, 0.2451], ["H", 0.8333, 0.0, 0.2451], ["H", 0.6667, 0.1667, 0.2451], ["H", 0.8333, 0.5, 0.2451], ["H", 0.0, 0.8333, 0.2451], ["H", 0.0, 0.3333, 0.2451], ["Hf", 0.9639, 0.8976, 0.7501], ["Y", 0.741, 0.6699, 0.6973], ["O", 0.5598, 0.3402, 0.8143], ["N", 0.9731, 0.985, 0.6101], ["O", 0.775, 0.7271, 0.9109], ["Hf", 0.6791, 0.9463, 0.7532], ["O", 0.916, 0.0871, 0.7559], ["O", 0.8137, 0.6563, 0.9662], ["O", 0.4933, 0.1019, 0.7737], ["Y", 0.8839, 0.5161, 0.6332], ["O", 0.5521, 0.7895, 0.9066], ["O", 0.5303, 0.5797, 0.7982], ["N", 0.1157, 0.5255, 0.6535], ["Y", 0.9459, 0.8273, 0.9395], ["Y", 0.1775, 0.0523, 0.6317], ["O", 0.8617, 0.6581, 0.6036], ["O", 0.6571, 0.0304, 0.7168], ["O", 0.9235, 0.0335, 0.8523], ["O", 0.7628, 0.8536, 0.6698], ["Y", 0.3178, 0.0149, 0.9389], ["N", 0.7177, 0.5832, 0.7562], ["O", 0.3276, 0.6695, 0.6043], ["O", 0.6904, 0.3488, 0.6062], ["Y", 0.073, 0.4657, 0.6978], ["N", 0.1574, 0.0624, 0.7365], ["O", 0.8245, 0.1574, 0.9646], ["O", 0.9984, 0.504, 0.9641], ["O", 0.9943, 0.4696, 0.6023], ["Y", 0.3537, 0.3605, 0.8113], ["Hf", 0.7166, 0.5272, 0.7983], ["Y", 0.4839, 0.7723, 0.7018], ["Y", 0.1656, 0.538, 0.9348], ["O", 0.1461, 0.8383, 0.9639], ["Y", 0.708, 0.9223, 0.873], ["O", 0.2492, 0.7135, 0.7127], ["Y", 0.6283, 0.1626, 0.8128], ["N", 0.8082, 0.18, 0.6657], ["O", 0.1766, 0.3428, 0.6036], ["Hf", 0.1277, 0.2656, 0.7523], ["N", 0.4171, 0.4822, 0.9141], ["Hf", 0.0332, 0.4241, 0.7956], ["N", 0.1551, 0.1181, 0.9197], ["Hf", 0.3201, 0.3218, 0.9421], ["O", 0.1858, 0.9017, 0.6629], ["O", 0.2343, 0.8908, 0.8345], ["Hf", 0.0808, 0.8105, 0.8067], ["O", 0.8466, 0.4462, 0.785], ["Hf", 0.5957, 0.66, 0.9331], ["N", 0.519, 0.5268, 0.6087], ["Y", 0.1025, 0.1927, 0.8793], ["Y", 0.3666, 0.8758, 0.8702], ["O", 0.8172, 0.1594, 0.6034], ["N", 0.091, 0.4625, 0.7521], ["O", 0.8537, 0.4332, 0.7065], ["N", 0.6591, 0.8252, 0.9625], ["Hf", 0.989, 0.1676, 0.9386], ["Y", 0.8668, 0.0552, 0.6959], ["Y", 0.1983, 0.9, 0.7064], ["Y", 0.9078, 0.5588, 0.745], ["O", 0.4872, 0.9936, 0.6057], ["O", 0.8875, 0.664, 0.8203], ["Hf", 0.2429, 0.6812, 0.7571], ["Y", 0.5172, 0.3524, 0.6313], ["O", 0.45, 0.001, 0.9071], ["O", 0.8661, 0.2556, 0.8156], ["Y", 0.6679, 0.2223, 0.6977], ["O", 0.8276, 0.0563, 0.9096], ["O", 0.4637, 0.8336, 0.6599], ["N", 0.1593, 0.3364, 0.9631], ["Y", 0.3603, 0.5632, 0.8789], ["O", 0.0006, 0.9333, 0.7922], ["N", 0.3028, 0.2943, 0.6536], ["O", 0.073, 0.331, 0.9086], ["O", 0.3559, 0.175, 0.6038], ["N", 0.3612, 0.3498, 0.7558], ["O", 0.9871, 0.0095, 0.9666], ["O", 0.2716, 0.3605, 0.8518], ["Y", 0.4803, 0.7558, 0.8078], ["N", 0.4393, 0.1713, 0.7102], ["Y", 0.3279, 0.506, 0.6328], ["O", 0.3289, 0.669, 0.9645], ["Y", 0.6471, 0.0004, 0.6334], ["O", 0.5809, 0.0192, 0.848], ["N", 0.375, 0.1969, 0.9653], ["Y", 0.9199, 0.0821, 0.8093], ["O", 0.6805, 0.9616, 0.7956], ["O", 0.2278, 0.6247, 0.8003], ["N", 0.7584, 0.8442, 0.7304], ["O", 0.2391, 0.664, 0.8927], ["Hf", 0.5207, 0.5716, 0.7508], ["Y", 0.622, 0.9769, 0.9359], ["O", 0.4968, 0.7389, 0.8507], ["Y", 0.7643, 0.7589, 0.6274], ["N", 0.1127, 0.7705, 0.7648], ["Y", 0.331, 0.3151, 0.6982], ["O", 0.6556, 0.8463, 0.6041], ["O", 0.4839, 0.0004, 0.9663], ["N", 0.1228, 0.2912, 0.7944], ["O", 0.4974, 0.4988, 0.9665], ["N", 0.4922, 0.566, 0.707], ["O", 0.1704, 0.85, 0.605], ["Hf", 0.3795, 0.163, 0.7501], ["O", 0.0952, 0.2728, 0.7074], ["Y", 0.262, 0.7738, 0.6368], ["Y", 0.992, 0.2834, 0.6308], ["O", 0.7243, 0.5527, 0.6567], ["O", 0.9646, 0.7643, 0.7165], ["N", 0.4705, 0.7529, 0.7555]]}, "structure_after_r2scan": {"lattice_angstrom": [[9.228, 5.328, 0.0], [-9.228, 5.328, 0.0], [0.0, 0.0, 48.039]], "sites_fractional": [["Si", 0.0069, 0.5036, 0.5688], ["Si", 0.1693, 0.8371, 0.5704], ["Si", 0.9976, 0.0034, 0.5744], ["Si", 0.1697, 0.336, 0.569], ["Si", 0.3353, 0.6684, 0.5701], ["Si", 0.337, 0.1683, 0.5692], ["Si", 0.5048, 0.5052, 0.5729], ["Si", 0.6676, 0.8368, 0.5702], ["Si", 0.498, 0.0011, 0.5709], ["Si", 0.6713, 0.3343, 0.5703], ["Si", 0.8423, 0.6653, 0.5706], ["Si", 0.831, 0.1675, 0.57], ["C", 0.1709, 0.6715, 0.5569], ["C", 0.3346, 0.0013, 0.5568], ["C", 0.1672, 0.1666, 0.5581], ["C", 0.3378, 0.5028, 0.5576], ["C", 0.5011, 0.8353, 0.5575], ["C", 0.5046, 0.338, 0.5582], ["C", 0.6725, 0.6696, 0.559], ["C", 0.8342, 0.0023, 0.5579], ["C", 0.6656, 0.1668, 0.5574], ["C", 0.8366, 0.4994, 0.5568], ["C", 0.0019, 0.8373, 0.5586], ["C", 0.0006, 0.3331, 0.557], ["Si", 0.1676, 0.6679, 0.5179], ["Si", 0.3335, 0.9998, 0.5179], ["Si", 0.1658, 0.1657, 0.5185], ["Si", 0.3347, 0.5005, 0.5182], ["Si", 0.5, 0.8338, 0.5182], ["Si", 0.501, 0.3347, 0.5184], ["Si", 0.6676, 0.6669, 0.5187], ["Si", 0.834, 0.0004, 0.5185], ["Si", 0.666, 0.1664, 0.5181], ["Si", 0.8336, 0.4998, 0.5178], ["Si", 0.0002, 0.8347, 0.5188], ["Si", 0.9996, 0.3328, 0.5178], ["C", 0.1667, 0.5, 0.5051], ["C", 0.3333, 0.8333, 0.5051], ["C", 0.1667, 1.0, 0.5051], ["C", 0.3333, 0.3333, 0.5051], ["C", 0.5, 0.6667, 0.5051], ["C", 0.5, 0.1667, 0.5051], ["C", 0.6667, 0.5, 0.5051], ["C", 0.8333, 0.8333, 0.5051], ["C", 0.6667, 1.0, 0.5051], ["C", 0.8333, 0.3333, 0.5051], ["C", 0.0, 0.6667, 0.5051], ["C", 0.0, 0.1667, 0.5051], ["Si", 0.1667, 0.5, 0.4656], ["Si", 0.3333, 0.8333, 0.4656], ["Si", 0.1667, 1.0, 0.4656], ["Si", 0.3333, 0.3333, 0.4656], ["Si", 0.5, 0.6667, 0.4656], ["Si", 0.5, 0.1667, 0.4656], ["Si", 0.6667, 0.5, 0.4656], ["Si", 0.8333, 0.8333, 0.4656], ["Si", 0.6667, 1.0, 0.4656], ["Si", 0.8333, 0.3333, 0.4656], ["Si", 0.0, 0.6667, 0.4656], ["Si", 0.0, 0.1667, 0.4656], ["C", 0.1667, 0.6667, 0.4525], ["C", 0.3333, 0.0, 0.4525], ["C", 0.1667, 0.1667, 0.4525], ["C", 0.3333, 0.5, 0.4525], ["C", 0.5, 0.8333, 0.4525], ["C", 0.5, 0.3333, 0.4525], ["C", 0.6667, 0.6667, 0.4525], ["C", 0.8333, 0.0, 0.4525], ["C", 0.6667, 0.1667, 0.4525], ["C", 0.8333, 0.5, 0.4525], ["C", 0.0, 0.8333, 0.4525], ["C", 0.0, 0.3333, 0.4525], ["Si", 0.1667, 0.6667, 0.4132], ["Si", 0.3333, 0.0, 0.4132], ["Si", 0.1667, 0.1667, 0.4132], ["Si", 0.3333, 0.5, 0.4132], ["Si", 0.5, 0.8333, 0.4132], ["Si", 0.5, 0.3333, 0.4132], ["Si", 0.6667, 0.6667, 0.4132], ["Si", 0.8333, 0.0, 0.4132], ["Si", 0.6667, 0.1667, 0.4132], ["Si", 0.8333, 0.5, 0.4132], ["Si", 0.0, 0.8333, 0.4132], ["Si", 0.0, 0.3333, 0.4132], ["C", 1.0, 0.5, 0.4002], ["C", 0.1667, 0.8333, 0.4002], ["C", 0.0, 0.0, 0.4002], ["C", 0.1667, 0.3333, 0.4002], ["C", 0.3333, 0.6667, 0.4002], ["C", 0.3333, 0.1667, 0.4002], ["C", 0.5, 0.5, 0.4002], ["C", 0.6667, 0.8333, 0.4002], ["C", 0.5, 1.0, 0.4002], ["C", 0.6667, 0.3333, 0.4002], ["C", 0.8333, 0.6667, 0.4002], ["C", 0.8333, 0.1667, 0.4002], ["Si", 1.0, 0.5, 0.3608], ["Si", 0.1667, 0.8333, 0.3608], ["Si", 0.0, 0.0, 0.3608], ["Si", 0.1667, 0.3333, 0.3608], ["Si", 0.3333, 0.6667, 0.3608], ["Si", 0.3333, 0.1667, 0.3608], ["Si", 0.5, 0.5, 0.3608], ["Si", 0.6667, 0.8333, 0.3608], ["Si", 0.5, 1.0, 0.3608], ["Si", 0.6667, 0.3333, 0.3608], ["Si", 0.8333, 0.6667, 0.3608], ["Si", 0.8333, 0.1667, 0.3608], ["C", 0.1667, 0.6667, 0.3477], ["C", 0.3333, 0.0, 0.3477], ["C", 0.1667, 0.1667, 0.3477], ["C", 0.3333, 0.5, 0.3477], ["C", 0.5, 0.8333, 0.3477], ["C", 0.5, 0.3333, 0.3477], ["C", 0.6667, 0.6667, 0.3477], ["C", 0.8333, 0.0, 0.3477], ["C", 0.6667, 0.1667, 0.3477], ["C", 0.8333, 0.5, 0.3477], ["C", 0.0, 0.8333, 0.3477], ["C", 0.0, 0.3333, 0.3477], ["H", 0.1667, 0.6667, 0.3254], ["H", 0.3333, 0.0, 0.3254], ["H", 0.1667, 0.1667, 0.3254], ["H", 0.3333, 0.5, 0.3254], ["H", 0.5, 0.8333, 0.3254], ["H", 0.5, 0.3333, 0.3254], ["H", 0.6667, 0.6667, 0.3254], ["H", 0.8333, 0.0, 0.3254], ["H", 0.6667, 0.1667, 0.3254], ["H", 0.8333, 0.5, 0.3254], ["H", 0.0, 0.8333, 0.3254], ["H", 0.0, 0.3333, 0.3254], ["Si", 0.9992, 0.501, 0.9978], ["Si", 0.162, 0.8332, 0.9986], ["Si", 0.9969, 0.003, 0.0013], ["Si", 0.1667, 0.3359, 0.9992], ["Si", 0.3325, 0.6688, 0.9988], ["Si", 0.3391, 0.1707, 0.9996], ["Si", 0.4986, 0.5038, 0.0016], ["Si", 0.6638, 0.8331, 0.9982], ["Si", 0.4942, 0.9969, 0.9999], ["Si", 0.6633, 0.3343, 0.0066], ["Si", 0.8241, 0.6669, 0.9985], ["Si", 0.8334, 0.1667, 0.999], ["C", 0.1639, 0.6679, 0.012], ["C", 0.3297, 0.999, 0.0127], ["C", 0.1681, 0.1685, 0.0127], ["C", 0.3312, 0.5018, 0.0132], ["C", 0.4984, 0.8341, 0.0128], ["C", 0.4996, 0.3371, 0.0147], ["C", 0.6644, 0.6684, 0.0136], ["C", 0.83, 0.0012, 0.0133], ["C", 0.6649, 0.1664, 0.0121], ["C", 0.8323, 0.5022, 0.0117], ["C", 0.9952, 0.8323, 0.012], ["C", 0.9978, 0.3343, 0.0121], ["Si", 0.1666, 0.6669, 0.0516], ["Si", 0.3316, 0.9986, 0.052], ["Si", 0.167, 0.167, 0.052], ["Si", 0.3327, 0.5007, 0.0522], ["Si", 0.4993, 0.8327, 0.0519], ["Si", 0.4995, 0.334, 0.0536], ["Si", 0.6665, 0.6677, 0.0523], ["Si", 0.8325, 0.0001, 0.0522], ["Si", 0.6666, 0.1659, 0.0527], ["Si", 0.8337, 0.5011, 0.0525], ["Si", 0.999, 0.833, 0.0518], ["Si", 0.0002, 0.3334, 0.0517], ["C", 0.1667, 0.5, 0.0654], ["C", 0.3333, 0.8333, 0.0654], ["C", 0.1667, 1.0, 0.0654], ["C", 0.3333, 0.3333, 0.0654], ["C", 0.5, 0.6667, 0.0654], ["C", 0.5, 0.1667, 0.0654], ["C", 0.6667, 0.5, 0.0654], ["C", 0.8333, 0.8333, 0.0654], ["C", 0.6667, 1.0, 0.0654], ["C", 0.8333, 0.3333, 0.0654], ["C", 0.0, 0.6667, 0.0654], ["C", 0.0, 0.1667, 0.0654], ["Si", 0.1667, 0.5, 0.1048], ["Si", 0.3333, 0.8333, 0.1048], ["Si", 0.1667, 1.0, 0.1048], ["Si", 0.3333, 0.3333, 0.1048], ["Si", 0.5, 0.6667, 0.1048], ["Si", 0.5, 0.1667, 0.1048], ["Si", 0.6667, 0.5, 0.1048], ["Si", 0.8333, 0.8333, 0.1048], ["Si", 0.6667, 1.0, 0.1048], ["Si", 0.8333, 0.3333, 0.1048], ["Si", 0.0, 0.6667, 0.1048], ["Si", 0.0, 0.1667, 0.1048], ["C", 0.1667, 0.6667, 0.118], ["C", 0.3333, 0.0, 0.118], ["C", 0.1667, 0.1667, 0.118], ["C", 0.3333, 0.5, 0.118], ["C", 0.5, 0.8333, 0.118], ["C", 0.5, 0.3333, 0.118], ["C", 0.6667, 0.6667, 0.118], ["C", 0.8333, 0.0, 0.118], ["C", 0.6667, 0.1667, 0.118], ["C", 0.8333, 0.5, 0.118], ["C", 0.0, 0.8333, 0.118], ["C", 0.0, 0.3333, 0.118], ["Si", 0.1667, 0.6667, 0.1572], ["Si", 0.3333, 0.0, 0.1572], ["Si", 0.1667, 0.1667, 0.1572], ["Si", 0.3333, 0.5, 0.1572], ["Si", 0.5, 0.8333, 0.1572], ["Si", 0.5, 0.3333, 0.1572], ["Si", 0.6667, 0.6667, 0.1572], ["Si", 0.8333, 0.0, 0.1572], ["Si", 0.6667, 0.1667, 0.1572], ["Si", 0.8333, 0.5, 0.1572], ["Si", 0.0, 0.8333, 0.1572], ["Si", 0.0, 0.3333, 0.1572], ["C", 1.0, 0.5, 0.1702], ["C", 0.1667, 0.8333, 0.1702], ["C", 0.0, 0.0, 0.1702], ["C", 0.1667, 0.3333, 0.1702], ["C", 0.3333, 0.6667, 0.1702], ["C", 0.3333, 0.1667, 0.1702], ["C", 0.5, 0.5, 0.1702], ["C", 0.6667, 0.8333, 0.1702], ["C", 0.5, 1.0, 0.1702], ["C", 0.6667, 0.3333, 0.1702], ["C", 0.8333, 0.6667, 0.1702], ["C", 0.8333, 0.1667, 0.1702], ["Si", 1.0, 0.5, 0.2097], ["Si", 0.1667, 0.8333, 0.2097], ["Si", 0.0, 0.0, 0.2097], ["Si", 0.1667, 0.3333, 0.2097], ["Si", 0.3333, 0.6667, 0.2097], ["Si", 0.3333, 0.1667, 0.2097], ["Si", 0.5, 0.5, 0.2097], ["Si", 0.6667, 0.8333, 0.2097], ["Si", 0.5, 1.0, 0.2097], ["Si", 0.6667, 0.3333, 0.2097], ["Si", 0.8333, 0.6667, 0.2097], ["Si", 0.8333, 0.1667, 0.2097], ["C", 0.1667, 0.6667, 0.2228], ["C", 0.3333, 0.0, 0.2228], ["C", 0.1667, 0.1667, 0.2228], ["C", 0.3333, 0.5, 0.2228], ["C", 0.5, 0.8333, 0.2228], ["C", 0.5, 0.3333, 0.2228], ["C", 0.6667, 0.6667, 0.2228], ["C", 0.8333, 0.0, 0.2228], ["C", 0.6667, 0.1667, 0.2228], ["C", 0.8333, 0.5, 0.2228], ["C", 0.0, 0.8333, 0.2228], ["C", 0.0, 0.3333, 0.2228], ["H", 0.1667, 0.6667, 0.2451], ["H", 0.3333, 0.0, 0.2451], ["H", 0.1667, 0.1667, 0.2451], ["H", 0.3333, 0.5, 0.2451], ["H", 0.5, 0.8333, 0.2451], ["H", 0.5, 0.3333, 0.2451], ["H", 0.6667, 0.6667, 0.2451], ["H", 0.8333, 0.0, 0.2451], ["H", 0.6667, 0.1667, 0.2451], ["H", 0.8333, 0.5, 0.2451], ["H", 0.0, 0.8333, 0.2451], ["H", 0.0, 0.3333, 0.2451], ["Hf", 0.9641, 0.8634, 0.7516], ["Y", 0.7392, 0.6311, 0.699], ["O", 0.5427, 0.2957, 0.8125], ["N", 0.9922, 0.0132, 0.6108], ["O", 0.7961, 0.7451, 0.909], ["Hf", 0.6742, 0.9079, 0.7537], ["O", 0.9195, 0.0502, 0.7556], ["O", 0.8096, 0.6655, 0.9643], ["O", 0.5127, 0.0769, 0.7687], ["Y", 0.8667, 0.4683, 0.6323], ["O", 0.5603, 0.7767, 0.9097], ["O", 0.5343, 0.5496, 0.7983], ["N", 0.1126, 0.4911, 0.6548], ["Y", 0.9732, 0.8439, 0.9386], ["Y", 0.179, 0.025, 0.6313], ["O", 0.855, 0.6493, 0.6051], ["O", 0.6516, 0.9896, 0.7169], ["O", 0.9336, 0.9977, 0.8538], ["O", 0.7569, 0.8114, 0.6719], ["Y", 0.3317, 0.0175, 0.9387], ["N", 0.7102, 0.5376, 0.7563], ["O", 0.334, 0.6654, 0.6043], ["O", 0.6822, 0.3372, 0.6051], ["Y", 0.0668, 0.4303, 0.6984], ["N", 0.1628, 0.0233, 0.7387], ["O", 0.8321, 0.1578, 0.9643], ["O", 0.9971, 0.5036, 0.9641], ["O", 0.0195, 0.5107, 0.6024], ["Y", 0.3509, 0.3395, 0.8126], ["Hf", 0.7033, 0.487, 0.7986], ["Y", 0.4762, 0.7377, 0.7012], ["Y", 0.1672, 0.5361, 0.9364], ["O", 0.1544, 0.8414, 0.9637], ["Y", 0.7339, 0.861, 0.8793], ["O", 0.2455, 0.6801, 0.7158], ["Y", 0.6323, 0.1361, 0.8093], ["N", 0.7997, 0.1411, 0.6668], ["O", 0.1691, 0.3436, 0.6031], ["Hf", 0.1249, 0.231, 0.7529], ["N", 0.4607, 0.473, 0.9141], ["Hf", 0.0353, 0.3877, 0.7979], ["N", 0.1575, 0.0926, 0.9208], ["Hf", 0.3338, 0.3247, 0.9423], ["O", 0.1698, 0.8662, 0.6639], ["O", 0.2083, 0.8453, 0.839], ["Hf", 0.0625, 0.7693, 0.8102], ["O", 0.8339, 0.3986, 0.7873], ["Hf", 0.6189, 0.6565, 0.9364], ["N", 0.5147, 0.5149, 0.6094], ["Y", 0.1031, 0.165, 0.8806], ["Y", 0.3672, 0.8557, 0.8714], ["O", 0.8197, 0.1664, 0.6046], ["N", 0.0877, 0.4241, 0.754], ["O", 0.8488, 0.3951, 0.7086], ["N", 0.6605, 0.8248, 0.9633], ["Hf", 0.9983, 0.166, 0.94], ["Y", 0.8575, 0.0132, 0.6967], ["Y", 0.1965, 0.8659, 0.7067], ["Y", 0.9049, 0.5183, 0.7476], ["O", 0.4927, 0.9989, 0.6052], ["O", 0.8661, 0.624, 0.8221], ["Hf", 0.2421, 0.6417, 0.7601], ["Y", 0.5052, 0.3326, 0.6309], ["O", 0.4584, 0.9944, 0.9061], ["O", 0.869, 0.2216, 0.8186], ["Y", 0.6653, 0.1856, 0.6993], ["O", 0.8469, 0.0514, 0.9095], ["O", 0.4472, 0.7962, 0.6593], ["N", 0.1676, 0.337, 0.9632], ["Y", 0.3667, 0.5342, 0.8818], ["O", 0.9951, 0.8975, 0.7937], ["N", 0.2876, 0.2699, 0.6532], ["O", 0.1122, 0.33, 0.9093], ["O", 0.3485, 0.166, 0.6032], ["N", 0.3572, 0.3208, 0.7553], ["O", 0.9882, 0.0084, 0.967], ["O", 0.2747, 0.3341, 0.8537], ["Y", 0.4914, 0.7473, 0.8132], ["N", 0.4384, 0.148, 0.7089], ["Y", 0.3152, 0.4907, 0.6331], ["O", 0.329, 0.6673, 0.9651], ["Y", 0.6313, 0.9787, 0.6328], ["O", 0.5343, 0.9556, 0.8376], ["N", 0.382, 0.198, 0.9655], ["Y", 0.9192, 0.0467, 0.8114], ["O", 0.6912, 0.9332, 0.7953], ["O", 0.2377, 0.5778, 0.8028], ["N", 0.7571, 0.8054, 0.7319], ["O", 0.2511, 0.6492, 0.894], ["Hf", 0.5205, 0.5418, 0.7517], ["Y", 0.6303, 0.9727, 0.9358], ["O", 0.5265, 0.6994, 0.8535], ["Y", 0.7283, 0.7094, 0.6291], ["N", 0.1032, 0.718, 0.7704], ["Y", 0.3273, 0.2896, 0.6975], ["O", 0.6638, 0.8397, 0.6048], ["O", 0.4928, 0.9997, 0.9661], ["N", 0.1196, 0.2531, 0.7955], ["O", 0.496, 0.497, 0.9677], ["N", 0.4884, 0.5345, 0.7073], ["O", 0.1747, 0.8457, 0.6047], ["Hf", 0.3868, 0.1408, 0.749], ["O", 0.0912, 0.2381, 0.7084], ["Y", 0.2326, 0.7328, 0.6361], ["Y", 0.9941, 0.2187, 0.6318], ["O", 0.7096, 0.5129, 0.657], ["O", 0.9663, 0.7271, 0.7192], ["N", 0.4705, 0.7196, 0.7569]]}, "definitions": "The barrier for holes is the channel's valence edge less the insulator's, and that for electrons is the insulator's conduction edge less the channel's. By our own rule, the glass's valence edge passes over one filled level for every 20 anions, which in oxides usually puts it 0.2 to 0.7 eV under the highest, and with nitrogen can put it further. Its conduction edge passes over up to as many empty levels that are spread over fewer than ten atoms.", "run_times": ["r²SCAN and HSE06 on the channel's crystal (8 atoms): 8 s on 16 vCPUs (Intel Xeon).", "melt, quench and vibrations of the glass with PET-MAD, 6 runs (97 atoms): 1,109 to 1,842 s each on 4 vCPUs (AMD EPYC).", "r²SCAN relaxation of the glass in the DFT code, 6 runs (97 atoms): 119 to 697 s each on 16 vCPUs (AMD EPYC, Intel Xeon).", "levels of the glass in the DFT code, once with HSE06 and twice with dielectric-dependent PBE0, 6 runs (97 atoms): 278 to 493 s each on 16 vCPUs (AMD EPYC, Intel Xeon).", "melt and quench of the insulator on the channel with PET-MAD, 10 runs (276 atoms): 1,181 to 1,949 s each on 16 vCPUs (AMD EPYC).", "r²SCAN relaxation of the stack in the DFT code, 10 runs (372 atoms): 397 to 1,478 s each on 16 vCPUs (AMD EPYC, Intel Xeon)."]}